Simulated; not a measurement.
{"formula": "V2AlC", "space_group": "P6_3/mmc", "property": "the optical frequencies, with the atoms that move in each", "method": {"name": "lattice dynamics at Γ, starting from the crystal as relaxed in r²SCANh", "program": "our DFT code", "run_in": "r²SCANh", "as_run": ["Our DFT code calculated the vibrations at Γ from displacements in r²SCANh, for the relaxed crystal. No second code here has checked a metal's vibrations in a hybrid."], "in_general": "The harmonic frequencies at the zone centre of the primitive cell are calculated in the ground state's own method and magnetic order, for a metal or an insulator. They leave out the longitudinal shift, anharmonicity and the rest of the zone, so they can't show that a crystal is stable. Against 15 or more crystals' measurements, r²SCAN's and HSE06's highest frequency was typically 2 or 3% off, more if soft. Our DFT code gives the force constants, or VASP the forces on displaced atoms, from which our own scripts take them. The scripts impose the crystal's symmetry and the acoustic sum rule, and find the modes."}, "notes": ["Our DFT code calculated the vibrations at Γ from displacements in r²SCANh, for the relaxed crystal. No second code here has checked a metal's vibrations in a hybrid."], "structure": {"cell": {"a": 2.877, "c": 13.06}, "sites": [["V", "4f", "1/3", "2/3", 0.5851], ["Al", "2c", "1/3", "2/3", 0.25], ["C", "2a", 0, 0, 0]], "relaxed_in": "r²SCANh", "starting_structure": "a calculated one from the Materials Project"}, "values": {"lowest_optical_vibration_at_Γ_in_cm⁻¹": 113, "highest_vibration_at_Γ_without_the_longitudinal_shift_in_cm⁻¹": 710}, "notes_on_the_results": {"notes": ["Optical vibrations at Γ in cm⁻¹, each with the element that has the largest share of its kinetic energy: 113 (×2, 90% V), 164 (×2, 86% Al), 170 (90% V), 201 (×2, 81% Al), 259 (×2, 100% V), 264 (×2, 86% V), 267 (63% Al), 359 (81% Al), 373 (100% V), 400 (63% V), 673 (90% C), 675 (90% C), 710 (×2, 90% C), 710 (×2, 90% C).", "Each element's frequency in cm⁻¹, if one of its atoms moved in every primitive cell, all in step, with the other atoms held, as a root mean square over sites and directions: V 275, Al 238 and C 663. That leaves out the forces between an atom and its own copies, the nearest 2.9 Å away, so an atom that moved alone could be far faster. The root mean square of all the frequencies at Γ, with the three acoustic ones as zero, is 402 cm⁻¹."]}, "run_times": {"this_calculation": ["Our DFT code, r²SCANh finite-difference Γ-point phonons with their ground state (8 atoms, 1,156 k-points): 18 min on 32 vCPUs (Intel Xeon).", "Our DFT code, r²SCAN single point with band energies (8 atoms, 588 k-points, bands at 192 k-points): 13 s on 4 vCPUs (Intel Xeon).", "Together these used 9.7 vCPU-hours."]}}